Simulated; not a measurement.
{"formula": "VMnPtGa", "space_group": "F-43m", "property": "plasma frequency and Fermi velocity", "method": {"name": "r²SCAN", "program": "The DFT code and BoltzTraP2 26.3.1", "known_error": "In our tests on 28 metals, its plasma frequencies missed the measured ones by 13% in the median and were mostly too high, most of all in the magnets Fe and FeSn, at 1.7 and 2.6 times the measured."}, "notes": ["BoltzTraP2 interpolated the bands from 120 irreducible k-points. The sums over the Fermi surface are at 300 K, without spin–orbit coupling. The plasma frequency is Drude's, unscreened. All electrons are taken to have one mean free path λ, which isn't calculated. Correlations that make electrons heavier are left out.", "These are the figures of the magnetic order that is given, and can change much with that order.", "The remaining notes are on the crystal's structure and ground state.", "r²SCAN can give a metal moments that are too large, or that the real one lacks, and can choose the wrong order."], "values": {"plasma_frequency_eV": 4.63, "rms_fermi_velocity_1e5_m_per_s": 5.98, "resistivity_times_mean_free_path_1e-16_ohm_m2": 14.3, "spin_polarisation_of_current_percent": 75}, "structure": {"cell": {"a": 6.126}, "sites": [["V", "4a", 0, 0, 0], ["Mn", "4c", 0.25, 0.25, 0.25], ["Pt", "4b", 0.5, 0.5, 0.5], ["Ga", "4d", 0.75, 0.75, 0.75]], "relaxed_in": "r²SCAN", "starting_structure": "a calculated one from the Alexandria database"}, "ground_state": {"method": "r²SCAN", "program": "dft", "energy_above_hull_meV_per_atom": 0, "magnetic_order": "ferrimagnetic"}, "notes_on_the_results": {"notes": ["The mean plasma frequency is 4.34 eV for the majority spin and 1.62 eV for the minority spin, which add in squares. In these sums the two spins have 0.26 and 0.07 states per eV and atom, with root-mean-square velocities of 6.35 and 4.46 × 10⁵ m/s. With one relaxation time, the current's spin polarisation is 75%, in favour of the majority spin."]}, "run_times": {"this_property": ["r²SCAN single point with band energies, 3 runs (4 atoms, 15×15×15 k-mesh, spin-polarised): from 22 s (bands at 56 k-points) to 43 s (bands at 320 k-points) on 4 vCPUs (Intel Xeon), summing to 1.8 min.", "BoltzTraP2, band interpolation and Boltzmann transport, 2 runs (4 atoms, 6 bands): 10 s (56 irreducible k-points) and 11 s (120 irreducible k-points) on 4 vCPUs (AMD EPYC).", "Together these used 8.5 vCPU-minutes."]}}